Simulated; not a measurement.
{"formula": "PtGeS", "space_group": "Pca2_1", "property": "phonon spectrum", "method": {"name": "harmonic phonons by finite displacements in r²SCAN", "program": "The DFT code for the forces and phonopy 4.13 for the interpolation, with our own scripts for the force constants and sums", "known_error": "In our tests of r²SCAN on insulators without moments, the highest optical frequency at Γ, without any longitudinal shift, was typically 1.3% from the measured one (91 crystals) and the entropy at 298 K 1.2% (62), with nine in ten within about 6 and 4%, but one soft polar mode was 30% too low."}, "notes": ["The force constants are from frozen waves at 8 distinct wavevectors, on a superlattice that is at least 11 Å across.", "The LO–TO splitting is from Born charges and ε∞ found by perturbation theory with r²SCAN.", "The sums over the modes are given whether or not the crystal survives to each temperature, and leave out anharmonicity and thermal expansion.", "An instability between the calculated wavevectors could be missed, as could a weak one to a uniform strain.", "The Debye temperature is that of a Debye spectrum with the same mean frequency, and can lie far from the usual one, which rests on the sound waves.", "The dispersion's lines are in the reciprocal axes of the conventional cell, and run from Γ up to the wave that doubles the primitive cell. A point with * is interpolated, which is least sure for the lowest branches, and can make a real mode imaginary. At ζ = 0 the longitudinal modes have their shift for that direction.", "Wavevectors q are in the reciprocal axes of the conventional cell.", "The values leave out spin–orbit coupling."], "structure": {"cell": {"a": 5.896, "b": 5.936, "c": 5.868}, "sites": [["Pt", "4a", 0.003, 0.2498, 0], ["Ge", "4a", 0.1132, 0.1317, 0.3864], ["S", "4a", 0.1136, 0.637, 0.1109]], "relaxed_in": "r²SCAN", "starting_structure": "a calculated one from the Materials Project"}, "values": {"has_imaginary_modes": false, "highest_frequency_cm-1": 369, "optical_frequencies_at_gamma_cm-1": [110, 110, 111, 113, 116, 119, 148, 149, 150, 190, 193, 198, 199, 224, 231, 232, 233, 237, 264, 266, 270, 284, 292, 296, 296, 299, 316, 319, 320, 342, 358, 360, 364], "frequencies_at_zone_boundary_cm-1": {"q = (0, 1/2, 0)": [67, 68, 79, 84, 113, 118, 119, 130, 131, 144, 145, 146, 184, 184, 186, 190, 230, 233, 236, 240, 241, 259, 261, 275, 282, 293, 299, 308, 312, 315, 318, 321, 346, 359, 360, 366], "q = (1/2, 0, 0)": [72, 72, 76, 76, 116, 116, 131, 131, 134, 134, 141, 141, 182, 182, 191, 191, 230, 230, 237, 237, 257, 257, 266, 266, 285, 285, 299, 299, 312, 312, 322, 322, 352, 352, 361, 361], "q = (0, 0, 1/2)": [73, 73, 75, 75, 123, 123, 125, 125, 136, 136, 136, 136, 185, 185, 189, 189, 234, 234, 234, 234, 260, 260, 266, 266, 285, 285, 297, 297, 308, 308, 324, 324, 352, 352, 363, 363], "q = (1/2, 1/2, 0)": [89, 89, 101, 101, 110, 110, 122, 122, 138, 138, 150, 150, 172, 172, 178, 178, 228, 228, 240, 240, 248, 248, 264, 264, 300, 300, 309, 309, 315, 315, 322, 322, 358, 358, 364, 364], "q = (0, 1/2, 1/2)": [94, 94, 98, 98, 114, 114, 119, 119, 138, 138, 150, 150, 174, 174, 178, 178, 230, 230, 234, 234, 253, 253, 264, 264, 301, 301, 302, 302, 316, 316, 324, 324, 358, 358, 365, 365], "q = (1/2, 0, 1/2)": [102, 102, 102, 102, 110, 110, 110, 110, 142, 142, 142, 142, 178, 178, 178, 178, 230, 230, 230, 230, 263, 263, 263, 263, 302, 302, 302, 302, 320, 320, 320, 320, 360, 360, 360, 360], "q = (1/2, 1/2, 1/2)": [107, 107, 107, 107, 111, 111, 111, 111, 148, 148, 148, 148, 168, 168, 168, 168, 222, 222, 222, 222, 263, 263, 263, 263, 311, 311, 311, 311, 326, 326, 326, 326, 368, 368, 368, 368]}, "dispersion_cm-1": {"(ζ, 0, 0)": {"ζ = 0": [0, 0, 0, 110, 110, 111, 114, 117, 119, 148, 149, 150, 190, 193, 198, 204, 224, 231, 232, 237, 251, 266, 268, 270, 284, 295, 296, 296, 299, 316, 319, 321, 342, 358, 360, 364], "ζ = 1/4*": [38, 39, 73, 99, 103, 119, 120, 121, 122, 144, 146, 147, 187, 187, 195, 198, 228, 231, 234, 238, 252, 262, 266, 269, 285, 289, 294, 301, 302, 316, 321, 323, 346, 357, 360, 363], "ζ = 1/2": [72, 72, 76, 76, 116, 116, 131, 131, 134, 134, 141, 141, 182, 182, 191, 191, 230, 230, 237, 237, 257, 257, 266, 266, 285, 285, 299, 299, 312, 312, 322, 322, 352, 352, 361, 361]}, "(0, ζ, 0)": {"ζ = 0": [0, 0, 0, 110, 110, 112, 113, 117, 119, 149, 149, 150, 190, 193, 199, 202, 224, 231, 232, 233, 237, 264, 266, 280, 284, 292, 296, 297, 299, 319, 320, 322, 342, 360, 361, 364], "ζ = 1/4*": [38, 38, 73, 102, 104, 114, 117, 122, 123, 146, 147, 150, 188, 190, 193, 196, 227, 233, 234, 236, 239, 261, 264, 279, 281, 295, 296, 301, 306, 318, 318, 322, 344, 360, 360, 365], "ζ = 1/2": [67, 68, 79, 84, 113, 118, 119, 130, 131, 144, 145, 146, 184, 184, 186, 190, 230, 233, 236, 240, 241, 259, 261, 275, 282, 293, 299, 308, 312, 315, 318, 321, 346, 359, 360, 366]}, "(0, 0, ζ)": {"ζ = 0": [0, 0, 0, 110, 111, 112, 113, 117, 119, 148, 149, 150, 190, 197, 198, 199, 229, 232, 233, 237, 252, 264, 266, 270, 285, 292, 296, 297, 299, 316, 319, 320, 343, 358, 360, 364], "ζ = 1/4*": [39, 39, 74, 102, 103, 118, 119, 119, 124, 144, 145, 146, 188, 191, 193, 194, 231, 233, 234, 236, 255, 264, 266, 269, 286, 289, 295, 298, 298, 318, 321, 321, 346, 359, 360, 362], "ζ = 1/2": [73, 73, 75, 75, 123, 123, 125, 125, 136, 136, 136, 136, 185, 185, 189, 189, 234, 234, 234, 234, 260, 260, 266, 266, 285, 285, 297, 297, 308, 308, 324, 324, 352, 352, 363, 363]}}, "density_of_states": {"bin_width_cm-1": 20, "percent_of_modes": [0, 0, 1, 2, 5, 11, 6, 8, 5, 6, 0, 11, 4, 7, 6, 10, 6, 4, 7]}, "mean_frequency_cm-1": 222, "mean_frequency_by_element_cm-1": {"Pt": 141, "Ge": 215, "S": 308}, "debye_temperature_of_the_mean_frequency_K": 425, "widest_gap_cm-1": 17, "branch_groups": [{"branches": 12, "range_cm-1": [0, 151], "kinetic_energy_percent": {"Pt": 78, "Ge": 18}}, {"branches": 4, "range_cm-1": [167, 204], "kinetic_energy_percent": {"Ge": 64, "Pt": 24, "S": 13}}, {"branches": 16, "range_cm-1": [221, 327], "kinetic_energy_percent": {"S": 48, "Ge": 42, "Pt": 10}}, {"branches": 4, "range_cm-1": [342, 369], "kinetic_energy_percent": {"S": 85, "Ge": 14}}], "zero_point_energy_meV_per_atom": 41.2, "vibrational_free_energy_meV_per_atom": {"50 K": 41, "100 K": 39, "200 K": 25, "298 K": 1, "600 K": -112, "1000 K": -321}, "vibrational_entropy_J_per_K_mol_atoms": {"50 K": 1.8, "100 K": 7.4, "200 K": 18.7, "298 K": 27.2, "600 K": 43.6, "1000 K": 56.2}, "isochoric_heat_capacity_J_per_K_mol_atoms": {"50 K": 4.4, "100 K": 12.1, "200 K": 19.9, "298 K": 22.4, "600 K": 24.3, "1000 K": 24.7}, "isochoric_specific_heat_at_298_K_J_per_g_K": 0.224, "mean_on_site_force_constant_N_per_m": {"Pt": 266, "Ge": 217, "S": 186}, "rms_displacement_along_one_axis_at_298_K_Å": {"Pt": 0.056, "Ge": 0.062, "S": 0.063}, "rms_displacement_along_one_axis_at_0_K_Å": {"Pt": 0.027, "Ge": 0.035, "S": 0.043}, "rms_displacement_by_axis_at_298_K_Å": {"Pt": {"a": 0.056, "b": 0.055, "c": 0.056}, "Ge": {"a": 0.062, "b": 0.062, "c": 0.063}, "S": {"a": 0.063, "b": 0.063, "c": 0.064}}}, "ground_state": {"method": "r²SCAN", "program": "dft", "energy_above_hull_meV_per_atom": 0, "magnetic_order": "none"}, "notes_on_the_results": {"notes": ["The optical frequencies at Γ are without the shift of the longitudinal modes, which takes none above the highest.", "The zone's boundary is listed only where a wave doubles the cell. The softest mode there has 63% of its kinetic energy on Pt and 31% on Ge, and moves the atoms mostly along c. Ge moves furthest.", "The remaining notes are on the crystal's structure and ground state.", "At its size, the gap in r²SCAN is typically 20 to 40% too narrow, by our tests, and can be under half the real one."]}, "run_times": {"this_property": ["r²SCAN single point (12 atoms, 128 k-points): 28 s on 4 vCPUs (AMD EPYC).", "r²SCAN single point, 81 runs: from 11 s (12 atoms, 128 k-points) to 41 s (24 atoms, 64 k-points) on 16 vCPUs (AMD EPYC), summing to 33 min.", "r²SCAN DFPT permittivity and Born charges with their ground state (12 atoms, 96 k-points, further k-points of its own for the field's response): 48 s on 16 vCPUs (AMD EPYC).", "phonopy, phonon spectrum and thermal properties from given force constants (12 atoms): 3 s on 4 vCPUs (AMD EPYC).", "phonopy, phonon density of states from given force constants (12 atoms): 2 s on 4 vCPUs (AMD EPYC).", "phonopy, phonon dispersion from given force constants (12 atoms): 3 s on 4 vCPUs (AMD EPYC).", "Together these used 9.1 vCPU-hours."]}}